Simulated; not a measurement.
{"formula": "Li5Ba2As3", "space_group": "Cmc2_1", "property": "Bader charges", "method": {"name": "r²SCAN, with Bader's analysis of the density", "program": "our DFT code", "known_error": "In our tests on over 100 crystals, our DFT code's and VASP's mean charges of an element differed by 0.01 e in the median, and by about 0.3 e at most, in perchlorates, where our DFT code's match a calculation with all the electrons."}, "notes": ["Sites are numbered by element in the order of the structure's list, and are given only where an element's atoms differ by 0.05 e or more.", "A Bader charge is not an oxidation state: in a salt it's usually smaller, and in an alloy it also counts how the atoms share the space.", "Our own script averages the atoms' charges, and gives any maximum of the density on a bond between two like atoms of a non-metal or metalloid to those atoms.", "The remaining notes are on the crystal's structure and ground state.", "The gap in r²SCAN is typically 20 to 30% too narrow, by our tests."], "structure": {"cell": {"a": 4.502, "b": 26.829, "c": 7.874}, "sites": [["Li", "4a", 0, 0.0584, 0], ["Li", "4a", 0, 0.1619, 0.1341], ["Li", "4a", 0, 0.271, 0.4478], ["Li", "4a", 0, 0.2886, 0.7764], ["Li", "4a", 0, 0.4289, 0.2867], ["Ba", "4a", 0, 0.1626, 0.7204], ["Ba", "4a", 0, 0.4572, 0.8547], ["As", "4a", 0, 0.0376, 0.6657], ["As", "4a", 0, 0.2572, 0.1019], ["As", "4a", 0, 0.3761, 0.5489]], "relaxed_in": "r²SCAN", "starting_structure": "a calculated one from the Alexandria database"}, "values": {"mean_charges_e": {"Li": 0.86, "Ba": 1.26, "As": -2.27}, "charges_of_unlike_sites_e": {"As1": -2.16, "As2": -2.32, "As3": -2.34}, "mean_basin_volumes_Å3": {"Li": 4.1, "Ba": 31.4, "As": 51.5}}, "ground_state": {"method": "r²SCAN", "program": "our DFT code", "energy_above_hull_meV_per_atom": 62, "magnetic_order": "none"}, "run_times": {"this_property": ["Our DFT code, r²SCAN single point with Bader charges (20 atoms, 135 k-points): 24 s on 16 vCPUs (Intel Xeon)."]}}